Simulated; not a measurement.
{"formula": "Sr8AuSb5", "space_group": "I-4", "property": "spin–orbit splittings at the band edges", "method": {"name": "r²SCAN with spin–orbit coupling", "program": "dft", "known_error": "In our tests on 11 semiconductors with no atom heavier than tellurium, r²SCAN's split-off energies were typically 5% under the measured ones (in Carrier and Wei, arXiv:cond-mat/0403409), while its gaps are usually too narrow, and its spin splittings have had only one test against measurement (Sakano et al., arXiv:1205.3005)."}, "notes": ["The bands, and so the gap, were made self-consistent with spin–orbit coupling, with no atom moved.", "Coordinates of k are in the reciprocal axes of the conventional cell.", "The remaining notes are on the crystal's structure and ground state.", "Without spin–orbit coupling, a narrow gap in r²SCAN+rVV10 of a compound of Sb, Te, Hg or Tl can be too wide as well as too narrow.", "With spin–orbit coupling a gap in r²SCAN+rVV10 is usually too narrow, so it needn't be nearer the real one than the gap without."], "structure": {"cell": {"a": 9.911, "c": 9.913}, "sites": [["Sr", "8g", 0.0721, 0.328, 0.9507], ["Sr", "8g", 0.0756, 0.1824, 0.3136], ["Au", "2a", 0, 0, 0], ["Sb", "2c", 0, 0.5, 0.25], ["Sb", "8g", 0.1309, 0.2505, 0.6319]], "relaxed_in": "r²SCAN+rVV10", "starting_structure": "a guess, made by putting other elements into another crystal's structure, and relaxing or resizing it with learned potentials"}, "values": {"r²SCAN_gap_without_the_coupling_eV": 0.99, "r²SCAN_gap_with_the_coupling_eV": 0.7, "valence_top_at": "Γ", "conduction_bottom_at": "near k = (0.6, 0, 0.19)", "valence_spin_splitting_meV": 0, "valence_spin_splitting_coefficient_α_eV_Å": 0.07, "conduction_spin_splitting_meV": 300}, "ground_state": {"method": "r²SCAN+rVV10", "program": "dft", "energy_above_hull_meV_per_atom": 0, "magnetic_order": "none"}, "notes_on_the_results": {"notes": ["Without the coupling, the conduction edge at the zone-boundary point k = (0.5, 0, 0.5) has three levels within 581 meV. With it, the second pair of levels there lies 394 meV higher than the first, and the third 721 meV higher. The closest fit to one threefold level has a split-off energy of 370 meV. That doesn't count as a value, since levels so far apart may be unrelated, and fit by chance.", "Without the coupling, the valence edge isn't a threefold level that lies clear of the other bands, so it gets no split-off energy.", "Spins at the valence edge: the band's two branches lie within 1 meV of each other. Near Γ they part by 2αk, with a linear coefficient α of 0.07 eV Å across [0 0 1] and next to nothing along it. The two branches carry next to no spin.", "Spins at the conduction edge: the band's two branches lie 296 meV apart. The edge is a valley away from the k-points at which time reversal makes them meet, so it has no linear coefficient. Of such points the band comes nearest to the edge at the zone-boundary point k = (0.5, 0, 0.5), 75 meV higher, near which its branches part by 2αk, with α of 1.01 eV Å roughly along [0 0 1], 0.29 roughly along [0 1 0], and next to nothing at right angles to both."]}, "run_times": {"this_property": ["r²SCAN single point, 2 runs (14 atoms): 11 s (3×3×3 k-mesh) and 28 s (96 k-points) on 4 vCPUs (AMD EPYC).", "r²SCAN single point with band energies, 3 runs (14 atoms, 3×3×3 k-mesh): from 13 s (bands at 35 k-points) to 20 s (bands at 61 k-points) on 16 vCPUs (AMD EPYC), summing to 52 s.", "r²SCAN+SOC single point with band energies (14 atoms, 3×3×3 k-mesh, with a search for the band edges over many further k-points): 78 s on 16 vCPUs (AMD EPYC).", "Together these used 37 vCPU-minutes."]}}